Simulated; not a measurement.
{"formula": "SrSnS3", "space_group": "Pnma", "property": "point defect", "of": {"defect": "Li on Sr's site"}, "method": {"name": "HSE06 supercell at one k-point, with the atoms held where r²SCAN left them after a search in PBEsol, and corrected for its size", "program": "VASP 6.6.1, with our DFT code for the band gap and the permittivities, and pydefect 0.10.1 for the correction"}, "notes": ["Charges from +1 to −1 were calculated, in a supercell of 80 atoms whose images lie 11.4 Å apart. There, at one mean-value k-point, away from Γ, VASP relaxed nine defect structures with PBEsol, and then, with r²SCAN, the best at each charge that the defect held. A relaxation stops, often at its first step in the second functional, once it is predicted to gain under 4 meV more in the first or 8 meV in the second, and that gain is counted. One that runs out of steps may have up to 50 meV left. The size correction (after Kumagai and Oba) uses a static permittivity of 14 to 20 by axis.", "This Li has no valence electron left to give once the defect's charge is −1, so at +1 the further holes are on the host's atoms. Only the nearest neighbours are listed, so longer bonds may be left out.", "The remaining notes are on the crystal's structure and ground state.", "The gap in r²SCAN is typically 20 to 30% too narrow, by our tests."], "caution": "Some of these results are doubtful; see the notes after them.", "values": {"host_band_gap_eV": 1.61, "stable_charges": null, "transition_levels": [{"charges": "+1/-1", "above_valence_band_eV": null, "below_conduction_band_eV": null}]}, "structure": {"cell": {"a": 8.336, "b": 3.888, "c": 14.179}, "sites": [["Sr", "4c", 0.0754, 0.25, 0.1769], ["Sn", "4c", 0.3278, 0.25, 0.9422], ["S", "4c", 0.2039, 0.25, 0.785], ["S", "4c", 0.3472, 0.25, 0.5047], ["S", "4c", 0.4737, 0.25, 0.1043]], "relaxed_in": "r²SCAN", "starting_structure": "a calculated one from the Materials Project"}, "ground_state": {"method": "r²SCAN", "program": "our DFT code", "energy_above_hull_meV_per_atom": 4, "magnetic_order": "none"}, "notes_on_the_results": {"notes": ["VASP then ran HSE06 on two of the defect's structures and on the perfect cell, with the atoms held. Those are the states that were stable in r²SCAN or might become so, and the hybrid hasn't tested any other charge. The valence-band top is the perfect cell's highest level, moved by r²SCAN's step from its k-point to the true top, and the gap of 1.6 eV is HSE06's by our DFT code. These values leave out spin–orbit coupling, which hardly changes the ground state's gap.", "As the Fermi level rises through the gap, the defect's charge seems to go from +1 to −1. (+1/−1) isn't settled: at a charge of 0, the search for a trapped hole found only one that has at most a quarter of its orbital on any one atom, and whose depth this method can't give. Whatever that state's energy, the charges +1 and −1 cross 0.38 eV above the valence-band top and 1.22 eV below the conduction-band bottom, so the acceptor level is at least that deep. The charge of +1 may not be stable at all, since the state at a charge of 0 may lie lower.", "Counting from the valence-band top, the study from r²SCAN's energies, in the same gap, has (+1/−1) unsettled at 0.31 eV.", "At a charge of −1, it has 4 S at 2.43 to 3.16 Å, where Sr had 9 S at 3.08 to 3.48 Å (of which 5 S are now 3.61 to 4.57 Å away), and lies 1.1 Å off the site. At a charge of +1, it has 5 S at 2.43 to 3.33 Å, where Sr had 9 S at 3.08 to 3.48 Å (of which 4 S are now 3.57 to 4.48 Å away), and lies 1.3 Å off the site, and 2 S atoms have moved 0.9 Å towards the defect's site, and two S have formed a bond of 2.10 Å."], "on_the_method": {"known_error": "Only two deep acceptors' levels were checked, which were 0.06 and 0.13 eV deeper than measured."}}, "run_times": {"this_property": ["Our DFT code, r²SCAN single point (20 atoms, 24 k-points): 17 s on 4 vCPUs (AMD EPYC).", "Our DFT code, HSE06 single point with band energies (20 atoms, 32 k-points, bands at 4 k-points): 2.6 min on 32 vCPUs (AMD EPYC).", "Our DFT code, r²SCAN single point with band energies (20 atoms, 42 k-points, bands at 4 k-points): 23 s on 4 vCPUs (AMD EPYC).", "Our DFT code, r²SCAN DFPT Γ-point phonons, permittivity and Born charges with their ground state (20 atoms, 60 k-points, further k-points of its own for the field's response): 1.7 min on 16 vCPUs (AMD EPYC).", "pydefect, finite-size charge corrections, 18 runs: 2 to 4 s each on 4 vCPUs, summing to 47 s.", "Its runs, timed or not, include those on the perfect crystal, and the semilocal search for the defect's structures."]}}